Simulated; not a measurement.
{"formula": "ZrNb2Al2", "space_group": "P4/mbm", "property": "Bader charges", "method": {"name": "r²SCAN, with Bader's analysis of the density", "program": "our DFT code", "known_error": "In our tests on over 100 crystals, our DFT code's and VASP's mean charges of an element differed by 0.01 e in the median, and by about 0.3 e at most, in perchlorates, where our DFT code's match a calculation with all the electrons."}, "notes": ["A Bader charge is not an oxidation state: in a salt it's usually smaller, and in an alloy it also counts how the atoms share the space.", "Our own script averages the atoms' charges, and gives any maximum of the density on a bond between two like atoms of a non-metal or metalloid to those atoms.", "Electrons between the atoms, as in an electride, count as an atom's unless the density has a maximum there."], "values": {"mean_charges_e": {"Zr": 1.11, "Nb": -0.03, "Al": -0.53}, "mean_basin_volumes_Å3": {"Zr": 16.6, "Nb": 20.4, "Al": 16.6}}, "structure": {"cell": {"a": 7.236, "c": 3.457}, "sites": [["Zr", "2a", 0, 0, 0], ["Nb", "4h", 0.174, 0.674, 0.5], ["Al", "4g", 0.3772, 0.8772, 0]], "relaxed_in": "r²SCAN", "starting_structure": "a calculated one from the Alexandria database"}, "ground_state": {"method": "r²SCAN", "program": "our DFT code", "energy_above_hull_meV_per_atom": 63, "magnetic_order": "none"}, "repeats": [{"of": "Bader's analysis", "report": ["The program critic2 divided VASP's r²SCAN density of our DFT code's structure among the atoms by Bader's method.", "Bader charges, in e, as each element's mean: Zr +1.11 and Nb −0.05.", "The density has maxima away from the nuclei, whose 0.37 electrons per formula unit belong to no atom.", "Some are so faint that a small change of the density could remove them. Al has −0.32 e with them and about −0.51 without, so its charge is not settled."]}], "run_times": {"this_property": ["Our DFT code, r²SCAN single point with Bader charges (10 atoms, 504 k-points): 35 s on 4 vCPUs (AMD EPYC)."]}}